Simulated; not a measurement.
{"formula": "GdCuO2", "space_group": "R-3m", "property": "lattice thermal conductivity", "of": {"temperature_K": 300}, "method": {"name": "the phonons' Boltzmann equation with three-phonon, four-phonon and isotope scattering but none by spins, and wave-like tunnelling between branches, on forces from r²SCAN", "program": "The DFT code, phono3py 4.13 and FourPhonon 1.3, with our own scripts for the force constants", "known_error": "In our test of r²SCAN near 300 K on 44 crystals that are bonded in three dimensions, it lay typically 13% above single crystals' measured values and 50% above polycrystals', and one in ten was off by a factor of 2. None of those was a metal or a magnet, or held hydrogen."}, "notes": ["The crystal is taken as perfectly ordered, and any mixing of its elements on one kind of site, as in a solid solution, would usually lower the conductivity, and greatly if their masses differ widely.", "The conductivity is a mean over directions, for the perfect lattice as it is at 0 K, whether or not that survives to this temperature.", "The force constants were fitted to the forces in 78 randomly displaced supercells, with Born charges found by perturbation theory with PBEsol, on the crystal as relaxed in that.", "The strongest bonds set the cubic forces' share, which says little of a loosely held atom.", "The carriers' medians are weighted by the heat that each mode carries, and that of the free path needn't be the product of the other two. These medians follow whichever modes still carry the heat, so more scattering can raise them.", "Branches are counted from the lowest at each wavevector.", "The phonons' mesh has 3,249 wavevectors, and a listed mode's share of the heat is that of all its equivalent wavevectors together. The modes nearest Γ also stand for the longer waves that the mesh misses, so their shares, and those of the lowest frequencies, depend on the mesh. The four-phonon rates are sampled at random, so the lifetime and share of a mode that is scattered mostly that way can be far off.", "Tunnelling between branches is in the conductivity, and is left out of the shares of the heat and of the medians.", "The grains' walls are taken to scatter every phonon. The values by axis within one grain have the bulk crystal's tunnelling.", "The heat capacity and the diffusivity too are the vibrations' alone.", "Wavevectors q are in the reciprocal axes of the conventional cell.", "The remaining notes are on the crystal's structure and ground state.", "r²SCAN binds monovalent Cu in oxides too weakly against divalent Cu and the metal, by about 0.1 eV for each Cu atom in our test against measurement. So it makes Cu₂O unstable against CuO and Cu, though the real one is stable.", "The gap in r²SCAN is typically 20 to 30% too narrow, by our tests.", "r²SCAN can choose the wrong magnetic order, or give one to a crystal that really has none."], "values": {"conductivity_W_per_m_K": 17, "conductivity_by_axis_W_per_m_K": {"a": 16, "b": 16, "c": 18}, "isotopically_pure_conductivity_W_per_m_K": 17, "conductivity_in_100_nm_grains_W_per_m_K": 7.6, "conductivity_by_axis_within_one_100_nm_grain_W_per_m_K": {"a": 7.3, "b": 7.3, "c": 8.0}, "frequency_below_which_heat_is_carried_in_100_nm_grains_cm-1": {"50%": 60, "90%": 157}, "percent_of_heat_by_the_lowest_three_branches_in_100_nm_grains": 76, "lattice_thermal_diffusivity_mm2_per_s": 7.9, "isochoric_heat_capacity_MJ_per_m3_K": 2.14, "heat_carriers": {"median_free_path_nm": 150, "median_speed_km_per_s": 2.8, "median_lifetime_ps": 46, "percent_of_heat_capacity_that_carries_half_the_heat": 0.83}, "frequency_below_which_heat_is_carried_cm-1": {"50%": 45, "90%": 114}, "percent_of_heat_by_frequency_cm-1": {"0 to 20": 10, "20 to 40": 30, "40 to 60": 33, "60 to 80": 13, "80 to 100": 3, "100 to 120": 3, "120 to 140": 3, "140 to 160": 2, "over 160": 4}, "percent_of_heat_by_branch": {"1": 31, "2": 38, "3": 20, "4": 3, "5": 6, "6": 1, "7 to 12": 2}, "modes_that_carry_the_most_heat": [{"branch": 3, "at": "q = (1/19, 0, 0)", "equivalent_wavevectors": 6, "frequency_cm-1": 29, "speed_km_per_s": 5.1, "lifetime_ps": 160, "percent_of_heat": 4.8}, {"branch": 2, "at": "q = (1/19, 0, 0)", "equivalent_wavevectors": 6, "frequency_cm-1": 16, "speed_km_per_s": 2.9, "lifetime_ps": 390, "percent_of_heat": 3.7}, {"branch": 2, "at": "q = (1/19, 1/19, 1/3)", "equivalent_wavevectors": 12, "frequency_cm-1": 34, "speed_km_per_s": 3.4, "lifetime_ps": 140, "percent_of_heat": 3.0}, {"branch": 3, "at": "q = (1/19, 0, 1/3)", "equivalent_wavevectors": 6, "frequency_cm-1": 45, "speed_km_per_s": 5.5, "lifetime_ps": 79, "percent_of_heat": 2.8}, {"branch": 3, "at": "q = (0, 0, 1/3)", "equivalent_wavevectors": 2, "frequency_cm-1": 41, "speed_km_per_s": 6.2, "lifetime_ps": 140, "percent_of_heat": 2.8}, {"branch": 3, "at": "q = (0, 1/19, 1/3)", "equivalent_wavevectors": 6, "frequency_cm-1": 45, "speed_km_per_s": 5.5, "lifetime_ps": 78, "percent_of_heat": 2.8}, {"branch": 2, "at": "q = (1/19, 0, 1/3)", "equivalent_wavevectors": 6, "frequency_cm-1": 25, "speed_km_per_s": 3.3, "lifetime_ps": 190, "percent_of_heat": 2.5}, {"branch": 2, "at": "q = (0, 1/19, 1/3)", "equivalent_wavevectors": 6, "frequency_cm-1": 26, "speed_km_per_s": 3.3, "lifetime_ps": 170, "percent_of_heat": 2.2}], "heat_capacity_weighted_anharmonic_linewidth_percent_of_frequency": 2.5, "cubic_forces_at_classical_thermal_displacements_percent_of_harmonic": 20, "four_phonon_percent_of_heat_carrying_phonons_scattering": 17, "tunnelling_percent_of_conductivity": 1}, "structure": {"cell": {"a": 3.612, "c": 16.998}, "sites": [["Gd", "3a", 0, 0, 0], ["Cu", "3b", 0, 0, 0.5], ["O", "6c", 0, 0, 0.3939]], "relaxed_in": "r²SCAN", "starting_structure": "a calculated one, made by putting other elements into a structure from the Materials Project or the Crystallography Open Database and relaxing it with the learned potential PET-OMat"}, "ground_state": {"method": "r²SCAN", "program": "dft", "energy_above_hull_meV_per_atom": 22, "magnetic_order": "antiferromagnetic"}, "notes_on_the_results": {"notes": ["The forces are those of the antiferromagnetic state that was calculated, at 0 K. Its spins then have less symmetry than the crystal, so the fit averages the force constants over their domains, and misses the harmonic forces by 1.0%. Heat that the spins carry is left out, and so is their scattering of phonons. That scattering would lower the lattice's part, above all where the spins are disordered. In our test at 300 K, MnF₂, MnO and MnTe, and NiO and Fe₂O₃ with a U, came out at 0.7 to 1.4 times their measured conductivities, but Cr₂O₃ at 3.4 times.", "The conductivity would be 23% higher without four-phonon scattering, and 2% lower in the relaxation-time approximation.", "Our own correction for the longest sound waves, which phono3py's mesh samples poorly, gives 11% of the conductivity.", "By the fitted force constants, the lowest optical mode at Γ is 114 cm⁻¹, moving the atoms mostly perpendicular to c, with 71% of its kinetic energy on Cu and 29% on Gd; and the lowest mode of the waves that double the cell, at q = (0, 1/2, 1), is 29 cm⁻¹, with 62% of its kinetic energy on Gd and 32% on Cu. Under 40 cm⁻¹ the fit can be off by tens of cm⁻¹, and can hide a weak instability.", "A separate calculation of its harmonic spectrum, by frozen waves, found no imaginary mode at its own wavevectors."]}, "run_times": {"this_property": ["Drawing of randomly displaced supercells: 1 s on 4 vCPUs (AMD EPYC).", "r²SCAN single point, 54 runs (spin-polarised): from 18 s (24 atoms, 2×2×2 k-mesh) to 2.6 min (32 atoms, 8 k-points) on 4 vCPUs, summing to 46 min.", "r²SCAN single point, 28 runs (spin-polarised): from 17 s (40 atoms, 2×2×2 k-mesh) to 42 s (40 atoms, 8 k-points) on 16 vCPUs, summing to 11 min.", "PBEsol single point, 2 runs (8 atoms, spin-polarised): 8 s (80 k-points) and 25 s (384 k-points) on 4 vCPUs (AMD EPYC).", "PBEsol relaxation (8 atoms, 80 k-points, spin-polarised, 5 steps): 18 s on 4 vCPUs (AMD EPYC).", "PBEsol single point with band energies (8 atoms, 384 k-points, bands at 141 k-points, spin-polarised): 12 s on 16 vCPUs (AMD EPYC).", "PBEsol single point with band energies, 2 runs (8 atoms, 384 k-points, spin-polarised): 24 s (bands at 36 k-points) and 27 s (bands at 26 k-points) on 4 vCPUs (AMD EPYC).", "PBEsol DFPT permittivity and Born charges with their ground state (8 atoms, 128 k-points, 128-point k-mesh for the field's response in a reduced basis, 864-point k-mesh for the sum of the electric susceptibility, spin-polarised): 2.3 min on 16 vCPUs (AMD EPYC).", "phono3py and FourPhonon, phonon Boltzmann transport with three-phonon scattering and randomly sampled four-phonon processes, after a fit of force constants to given forces (4 atoms, 3,249 three-phonon q-points): 2.7 min on 16 vCPUs (Intel Xeon).", "Together these used 7.4 vCPU-hours."]}}